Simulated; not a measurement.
{"fragment": "Al(CH3CH(CH2)CH3)3", "formula": "AlC12H27", "abbreviations": {"CH3CH(CH2)CH3": "isobutyl, C4H9"}, "face": "Al₃Ti(110)", "about": "Part of a network of reactions for the thermal atomic layer deposition of Al3Ti on itself. The slab was cut from the crystal at rev-vdW-DF2's lattice (a = 3.833, c = 8.610 Å), and is 8.1 Å thick, with its lowest 57% of atoms held and Al outermost. In rev-vdW-DF2 it had the lowest surface energy of 23 endings of 9 low-index faces that aren't polar, each in its smallest cell, at chemical potentials midway between those of the film's equilibria with its two neighbouring solids. In rev-vdW-DF2's tests of this slab with Cl, CO and an adatom, a finer k-mesh than the energies' moved an energy of adsorption by up to 0.03 eV (1.9%), a wider cell (where the site was the same) by 0.007 eV (0.5%), and more held layers by 0.07 eV (4.5%), where the percentages are of those energies' mean size.", "method": "Plane-wave PAW DFT. rev-vdW-DF2 made the structures and vibrations, from starts that learned potentials proposed, and r²SCAN+rVV10, optB88-vdW and RPBE are single points on those structures. optB88-vdW is close kin to rev-vdW-DF2, so their agreement shows little, and RPBE has no dispersion, so it binds large fragments too weakly. A star marks what is adsorbed. Each fragment is alone in its cell on a clean face, where a film that grows is crowded and rough. Energies are electronic, with no zero-point energy unless they say so. The slab is Al88Ti24, with its lowest 64 atoms held, in a cell of 1.87 nm² by 27.5 Å, with a dipole correction. Its k-mesh is 2×2 shifted for structures and 2×2 shifted for energies, which are extrapolated from a Gaussian smearing of 0.2 eV. Each energy had a search for lower electronic states. rev-vdW-DF2's also tested for a magnet, and the other methods have spin only where it found one. Free molecules and solids were relaxed in rev-vdW-DF2 too, in cells and meshes of their own, and each method has one cutoff for them and the slab. Atoms count as bonded within 1.22 times the sum of their covalent radii plus 0.1 Å, and hollows of different stacking aren't told apart. Wavenumbers are with the slab held still, so by the reduced mass the stretch of a bond to one of its atoms is too low, by up to about half where that atom is much the lighter.", "search": "The learned potential PET-MAD relaxed 112 starts, which were made by bringing the free molecule down onto the face, and as that could put its centre on the slab, 72 more that were docked. It then tried 96 changes to the lowest. Another learned potential relaxed 144 more starts. DFT relaxed 4 of the proposed structures.", "known_errors": ["Against 9 binding energies of H, O and small molecules on Ru, Rh and Ir, derived from measurements, the mean absolute error was 0.33 eV (29% of the mean size) in rev-vdW-DF2, 0.49 (43%) in r²SCAN+rVV10, 0.33 (29%) in optB88-vdW and 0.29 (25%) in RPBE. In rev-vdW-DF2, all of them were too strong. RPBE's error is mostly that of NH₃ and two alkanes, which it binds too weakly or not at all. In rev-vdW-DF2, 7 differences between them of over 0.2 eV (0.61 on average) were 25% off, and 100% had the right sign. So rev-vdW-DF2 missed our pass mark (0.2 eV and 25%, with differences under 50% off and 85% right in sign). Trends between faces are barely tested. No measured case had a halogen, a precursor or a large ligand, or was on Mo or a compound.", "In all 26 whole reactions that were checked against tabulated enthalpies (of metal halides, carbonyls and RuO₄), all four methods put the way from the gaseous precursor to the film too far uphill, by a mean 1.6 to 1.9 eV a molecule (47% to 57% of the mean size). Their spread doesn't show this error, and how it's shared among the steps is unknown.", "A random 75 early fragments were searched again, about three times as hard and from another seed. In rev-vdW-DF2 that found a state over 0.1 eV lower (3% of a mean formation energy) in 6 of them, by at most 0.8 eV. The larger ones among them had had about 50 to 65 starts on PET-MAD, where later ones have 112."], "adsorption_energy_eV": {"reaction": "Al(CH3CH(CH2)CH3)3(g) → Al(CH3CH(CH2)CH3)3*", "rev-vdW-DF2": -1.11, "r²SCAN+rVV10": -1.15, "optB88-vdW": -1.21, "RPBE": 0.59, "range": "1.80 eV, 177% of their mean size (0.10 eV without RPBE)", "signs": "differ, but only by RPBE's"}, "formation_energy_eV": {"reaction": "Al(solid) + 12 CH4(g) → Al(CH3CH(CH2)CH3)3* + 10.5 H2(g)", "rev-vdW-DF2": 6.69, "r²SCAN+rVV10": 7.62, "optB88-vdW": 6.37, "RPBE": 10.24, "range": "3.87 eV, 50% of their mean size (1.25 eV without RPBE)", "signs": "agree"}, "desorption": {"about": "Whole, by detailed balance with an ideal gas, assuming that every collision sticks with no barrier, on 15 sites a nm². It may react sooner. The adsorbate's atoms vibrate harmonically on a rigid slab, with imaginary modes and those under 50 cm⁻¹ raised to that, which understates the entropy of what is loosely bound.", "°C": [200, 300, 400], "rev-vdW-DF2_zero_point_change_on_adsorbing_eV": 0.02, "free_energy_of_adsorption_at_10_Pa_eV": {"rev-vdW-DF2": [0.4, 0.7, 1.01], "r²SCAN+rVV10": [0.36, 0.67, 0.97], "optB88-vdW": [0.3, 0.61, 0.91]}, "log10_rate_constant_per_s": {"rev-vdW-DF2": [8.0, 9.9, 11.2], "r²SCAN+rVV10": [7.6, 9.6, 10.9], "optB88-vdW": [7.0, 9.1, 10.5], "range": [1.0, 0.8, 0.7]}, "unbound_at_this_structure_or_too_weakly_bound_for_a_rate_in": ["RPBE"]}, "in_rev-vdW-DF2": {"bonded": "Al to 2 Al; C to 1 Al", "bonds_to_the_slab_Å": {"Al1–Al(s)": [2.68, 3.01], "C15–Al(s)": [2.31]}, "own_bonds_Å": {"Al1–C2": 2.01, "C2–C5": 1.54, "C5–C7": 1.53, "C5–C11": 1.53, "Al1–C15": 2.17, "C15–C18": 1.54, "C18–C20": 1.53, "C18–C24": 1.53, "Al1–C28": 2.02, "C28–C31": 1.54, "C31–C33": 1.53, "C31–C37": 1.53}, "bader_charge_e": -0.47, "bader_charges_e": {"Al1": 1.94, "C2": -0.66, "C5": 0.08, "C7": 0.02, "C11": 0.02, "C15": -0.86, "C18": 0.08, "C20": 0.01, "C24": 0.03, "C28": -0.66, "C31": 0.09, "C33": 0.02, "C37": 0.02}, "work_function_eV": {"clean": 4.31, "with_it": 4.1}, "largest_move_of_a_slab_atom_Å": 0.17, "wavenumbers_cm-1": "32 37 42 53 57 68 70 73 91 95 104 114 131 139 158 184 203 241 243 247 252 261 280 287 302 332 343 375 380 387 393 410 413 504 565 583 610 636 672 800 805 812 892 898 901 922 927 929 938 939 941 991 996 997 1036 1053 1057 1138 1145 1146 1148 1156 1168 1187 1193 1205 1286 1292 1302 1305 1308 1314 1342 1343 1346 1358 1361 1364 1368 1378 1383 1419 1428 1430 1433 1434 1438 1442 1443 1445 1451 1452 1455 2812 2830 2837 2851 2873 2890 2895 2910 2912 2913 2916 2918 2924 2930 2935 2969 2973 2978 2978 2981 2986 2987 2987 2992 2996 3002 3003", "poses_and_their_eV_above_it_on_the_structures_mesh": [["Al to 2 Al; C to 1 Al", 0.0], ["Al to 2 Al; C to 1 Al", 0.08], ["Al to 2 Al; C to 1 Al", 0.12]], "structure_Å": "Al1 0.00 0.00 2.13; C2 1.17 -1.34 3.08; H3 0.87 -1.25 4.15; H4 0.84 -2.36 2.79; C5 2.70 -1.27 2.98; H6 2.97 -1.31 1.90; C7 3.26 0.03 3.54; H8 4.36 0.08 3.42; H9 3.04 0.11 4.62; H10 2.83 0.92 3.05; C11 3.36 -2.48 3.65; H12 2.99 -3.42 3.22; H13 4.46 -2.46 3.52; H14 3.15 -2.49 4.73; C15 -1.90 -1.02 2.37; H16 -2.77 -1.37 1.77; H17 -1.38 -1.97 2.58; C18 -2.51 -0.44 3.67; H19 -1.71 -0.04 4.30; C20 -3.50 0.68 3.37; H21 -4.36 0.30 2.79; H22 -3.90 1.12 4.30; H23 -3.04 1.50 2.80; C24 -3.20 -1.57 4.46; H25 -2.49 -2.37 4.70; H26 -3.62 -1.18 5.40; H27 -4.02 -2.01 3.87; C28 -0.07 1.93 2.72; H29 0.94 2.33 2.47; H30 -0.76 2.42 2.00; C31 -0.42 2.44 4.13; H32 -1.43 2.08 4.40; C33 0.55 1.93 5.19; H34 1.58 2.27 4.97; H35 0.28 2.30 6.19; H36 0.57 0.83 5.24; C37 -0.47 3.97 4.14; H38 0.52 4.39 3.87; H39 -1.20 4.35 3.42; H40 -0.74 4.36 5.14; Al(s) -1.77 -0.36 0.15; Al(s) 0.48 -2.02 -0.05"}, "run_times": ["a search for a fragment's poses with the learned potential PET-MAD (152 atoms): 2,064 s on 16 vCPUs (AMD EPYC).", "relaxations with a learned potential, and not DFT (152 atoms): 28 s on one shared H100.", "rev-vdW-DF2 relaxation of a slab, 5 runs (112 to 152 atoms): 39 to 670 s each on 16 vCPUs (AMD EPYC, Intel Xeon).", "rev-vdW-DF2 single point on a slab, with a search for lower electronic states, 3 runs (112 to 152 atoms): 21 to 280 s each on 16 vCPUs (AMD EPYC).", "r²SCAN+rVV10 single point on a slab, with a search for lower electronic states, 2 runs (112 to 152 atoms): 121 to 143 s each on 16 vCPUs (AMD EPYC).", "optB88-vdW single point on a slab, with a search for lower electronic states, 2 runs (112 to 152 atoms): 41 to 142 s each on 16 vCPUs (AMD EPYC, Intel Xeon).", "RPBE single point on a slab, with a search for lower electronic states, 2 runs (112 to 152 atoms): 27 to 42 s each on 16 vCPUs (AMD EPYC, Intel Xeon).", "rev-vdW-DF2 force constants of an adsorbate by finite differences in the DFT code, 7 runs (152 atoms): 819 to 2,823 s each on 16 vCPUs (AMD EPYC, Intel Xeon)."]}